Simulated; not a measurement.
{"formula": "CsBeScSe3", "space_group": "Cmcm", "property": "electric field gradients and quadrupole couplings", "method": {"name": "r²SCAN+rVV10", "program": "dft", "known_error": "In our tests on 74 crystals, 83 quadrupole couplings of various elements lay typically 10% from the measured ones, and within 25% four times in five, though small ones can be far off."}, "notes": ["The gradients are for atoms at rest. Vzz is the tensor's principal value of largest size. A coupling is the size of eQVzz/h, for the isotope's tabulated quadrupole moment Q (Stone, IAEA, INDC(NDS)-0833, 2021). A site's number counts its element's sites in the structure's order.", "The remaining notes are on the crystal's structure and ground state.", "The gap in r²SCAN+rVV10 is typically 20 to 30% too narrow, by our tests."], "caution": "Some of these results are doubtful; see the notes after them.", "structure": {"cell": {"a": 3.864, "b": 15.814, "c": 10.293}, "sites": [["Cs", "4c", 0, 0.2616, 0.25], ["Be", "4c", 0, 0.5387, 0.25], ["Sc", "4a", 0, 0, 0], ["Se", "4c", 0, 0.9521, 0.25], ["Se", "8f", 0, 0.3885, 0.565]], "relaxed_in": "r²SCAN+rVV10", "starting_structure": "a calculated one, made by putting other elements into a structure from the Materials Project or the Crystallography Open Database and relaxing it with the learned potential PET-OMat"}, "values": {"sites": {"Cs": {"Vzz_1e21_V_per_m2": 8.08, "asymmetry": 0.83, "isotope": "133Cs", "quadrupole_coupling_size_MHz": 0.671, "highest_NQR_line_MHz": 0.133}, "Be": {"Vzz_1e21_V_per_m2": -0.27, "asymmetry": 0.54, "isotope": "9Be", "quadrupole_coupling_size_MHz": 0.34, "highest_NQR_line_MHz": 0.178}, "Sc": {"Vzz_1e21_V_per_m2": 1.63, "asymmetry": 0.24, "Vzz_axis": "towards a neighbouring Se", "isotope": "45Sc", "quadrupole_coupling_size_MHz": 8.68, "highest_NQR_line_MHz": 1.85}, "Se1": {"Vzz_1e21_V_per_m2": 9.2, "asymmetry": 0.05}, "Se2": {"Vzz_1e21_V_per_m2": 8.25, "asymmetry": 0.02}}}, "ground_state": {"method": "r²SCAN+rVV10", "program": "dft", "energy_above_hull_meV_per_atom": 0, "magnetic_order": "none"}, "notes_on_the_results": {"notes": ["Where the asymmetry is near 1, Vzz's sign and axis say little."]}, "run_times": {"this_property": ["r²SCAN+rVV10 single point with electric field gradients (12 atoms, 120 k-points): 18 s on 4 vCPUs (AMD EPYC)."]}}